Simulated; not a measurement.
{"formula": "KScPuBr6", "space_group": "P-31c", "property": "relaxed structure and formation energy", "method": {"name": "r²SCAN+U (U = 1 eV on Pu)", "program": "dft", "known_error": "On 18 oxides and halides of Np and Pu in our tests, each left out of the fit of its elements' energies, it missed measured formation enthalpies by 0.04 eV per atom on average, but, partly against estimated enthalpies, it put some halides 0.05 to 0.27 too low."}, "notes": ["A learned potential took the relaxation's first steps, and DFT finished it. No distortion of lower symmetry was looked for, except any that an order of spins or orbitals brings, so the crystal may be unstable against one.", "The values with spin–orbit coupling rest on a further run, with no atom moved and the spins started along c. All the others leave it out.", "The hull is built from a list of measured and predicted phases of these elements, in the same method. Most of those were relaxed by a learned potential and then loosely by DFT, which in a few left the potential's cell as it was.", "The energies of the metals with a U, and of O₂, F₂ and Cl₂, each have a shift that is fitted to measured formation enthalpies.", "The density takes Pu's mass number as 244.", "Our list of phases has no other structure of this formula, so none was compared.", "The moments on plutonium are the spins alone, without the orbital moment, which opposes the spin and is usually as large or larger. The real moments on plutonium, and their order, may be quite different, or they may vanish. With five 5f electrons plutonium's real moment is about 1 μB at most, and with six it is zero, so a larger spin here doesn't mean a larger real moment.", "Plutonium has no stable isotope, so this crystal is radioactive.", "The formation energy isn't corrected for spin–orbit coupling.", "In our tests on NpO₂ and PuO₂, the gap in r²SCAN+U was 0.9 to 1.4 eV too narrow (against the measured gaps in McCleskey et al., J. Appl. Phys. 113, 013515, 2013).", "r²SCAN+U can choose the wrong magnetic order, or give one to a crystal that really has none."], "caution": "Some of these results are doubtful; see the notes after them.", "values": {"formation_energy_eV_per_atom": -1.96, "energy_above_hull_meV_per_atom": 9, "band_gap_eV": 0.24, "gap_is_direct": false, "least_direct_gap_eV": 0.25, "density_g_per_cm3": 4.09, "volume_Å3_per_atom": 36.4, "magnetic_order": "ferromagnetic", "kind_of_order_is_decided_in_this_method": false, "net_moment_μB_per_formula_unit": 6.0, "band_gap_with_spin_orbit_eV": 0.28, "dimensions_of_bonding": 3, "is_polar": false, "nearest_neighbours_Å": {"Sc–Br": 2.69, "Pu–Br": 2.98, "K–Br": 3.29}, "neighbours": {"K": "6 Br at 3.29 Å [KBr₆ octahedron]", "Sc": "6 Br at 2.69 Å [ScBr₆ octahedron]", "Pu": "6 Br at 2.98 Å [PuBr₆ octahedron, angles 78 to 95°]", "Br": "1 Sc at 2.69 Å, 1 Pu at 2.98 Å and 1 K at 3.29 Å"}, "lowest_mixture_of_other_formulas": [{"formula": "KPu2Br6", "space_group": "C2/m", "share_of_atoms": 0.5, "formation_energy_eV_per_atom": -2.001, "structure_is_from": "Alexandria"}, {"formula": "KSc2Br6", "space_group": "P-31c", "share_of_atoms": 0.5, "formation_energy_eV_per_atom": -1.936, "structure_is_by_analogy": true}], "energy_above_that_mixture_meV_per_atom": 9}, "structure": {"cell": {"a": 7.359, "c": 13.97}, "sites": [["K", "2b", 0, 0, 0], ["Sc", "2c", "1/3", "2/3", 0.25], ["Pu", "2d", "2/3", "1/3", 0.25], ["Br", "12i", 0.0308, 0.3779, 0.1371]], "relaxed_in": "r²SCAN+U (U = 1 eV on Pu)", "before_relaxation": {"source": "a calculated one from the Alexandria database", "space_group": "P-31c", "cell": {"a": 7.286, "c": 14.628}, "sites": [["K", "2b", 0, 0, 0], ["Sc", "2c", "1/3", "2/3", 0.25], ["Pu", "2d", "2/3", "1/3", 0.25], ["Br", "12i", 0.0264, 0.375, 0.1404]]}}, "notes_on_the_results": {"notes": ["Through its 6 Br, Sc shares edges with 3 Pu. Through its 6 Br, Pu shares edges with 3 Sc. That count leaves out K.", "The formation energy is relative to bcc K, hcp Sc (ferromagnetic in r²SCAN, unlike the real metal; the moments lower that metal by about 40 meV per Sc atom), Pu's fitted energy and solid Br₂.", "The magnetic order is undecided, since the lowest states are too close to rank with confidence.", "An order of the f orbitals strains the crystal by up to 0.8% and shifts atoms by up to 0.04 Å, which is averaged out in the structure that is given.", "Occupations of the f shells' natural orbitals, out of 1 for each spin, with U = 1 eV on Pu: Pu, majority 0.99 × 4, 0.97, 0.77, 0.03 and minority 0.02 × 3, 0.01 × 3, 0.00. These 5f orbitals are found without spin–orbit coupling, which would mix them, so the real states are combinations of them.", "The electrons with a U may settle in several states, and this is the lowest that a search found in this cell. The orbitals with a U have less symmetry than the starting structure, and the atoms were free to follow.", "The band gap is indirect, from Γ to a point near k = (0.26, 0.23, 0.47). Both edges of the gap belong to the majority spin. The least direct gap within one spin lies at Γ. Here k is in the reciprocal axes of the conventional cell.", "Spin–orbit coupling changes the gap by at most a third, and on average narrows the direct gaps by under a third of the least one, so the bands are taken not to be inverted by it."]}, "run_times": {"relaxation_and_ground_state": ["The learned potential PET-OMat, first guess at the structure, which DFT may not use (18 atoms): 9 s on 4 vCPUs (Intel Xeon).", "r²SCAN+U single point, 9 runs (18 atoms, spin-polarised): from 27 s (8 k-points, light settings) to 17 min (32 k-points) on 4 vCPUs (Intel Xeon), summing to 45 min.", "r²SCAN+U single point, 14 runs (spin-polarised): from 19 s (18 atoms, 24 k-points, light settings) to 4.7 min (18 atoms, 32 k-points) on 16 vCPUs, summing to 14 min.", "r²SCAN+U search for the lowest filling of the orbitals, 3 runs (18 atoms, 4 k-points, spin-polarised, light settings): 38 s to 20 min each on 4 vCPUs (Intel Xeon), summing to 21 min.", "r²SCAN+U single point, with its SCF unconverged (18 atoms, 32 k-points, spin-polarised): 20 min on 4 vCPUs (Intel Xeon).", "r²SCAN+U relaxation, 5 runs (spin-polarised): from 93 s (18 atoms, 60 k-points, 2 steps) to 18 min (18 atoms, 32 k-points, 17 steps) on 16 vCPUs, summing to 30 min.", "r²SCAN+U single point with band energies, 3 runs (18 atoms, spin-polarised): from 54 s (24 k-points, bands at 12 k-points) to 3.2 min (60 k-points, bands at 77 k-points) on 16 vCPUs (Intel Xeon), summing to 6.0 min.", "r²SCAN+U+SOC single point with band energies, 2 runs (18 atoms, 24 k-points): 9.1 min (bands at 12 k-points) and 43 min (with a search for the band edges over many further k-points) on 16 vCPUs.", "Together these used 33 vCPU-hours."]}}